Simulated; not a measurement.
{"formula": "Ba3BiAs", "space_group": "P2_1/c", "property": "orbital make-up of the electronic states", "method": {"name": "r²SCAN+rVV10, with Löwdin's projections of the states", "program": "our DFT code", "known_error": "In our tests on 61 crystals, our DFT code and VASP agreed within 0.05 eV on a centre and 1 point on a share nine times in ten, but another choice of orbitals often changes a share by 10 to 60% of itself, and typically moves a centre by 0.1 eV, or by 0.3 for an early metal's d and 0.7 for a metal's p."}, "notes": ["Our DFT code projects the states on free atoms' orbitals, made orthogonal by Löwdin's method, and our own script averages over energy, so counts and shares are approximate.", "A shell's centre is the mean energy of the middle 80% of its filled states, over all its element's atoms, and its marks are the means around their 10% and 90% points. Its count includes its share of the bonds, so a formally empty shell has one too.", "Energies are from the valence-band top, and states are counted down to −17 eV. A shell may have gaps between its marks, so its centre is a mean and needn't be a level. Weight in a distant band can pull a mark far out, and the centre too.", "The shares of the highest filled and the lowest empty state are means over any states that are degenerate with them. Those within 0.3 eV can differ, since a flatter band nearby can outweigh that state.", "The rest of the states lies in shells that aren't named, such as most elements' outer s, or in no orbital, as between the atoms. At the lowest empty state it is so large that the named shells are a poor description. Most metals' empty p shells aren't projected on, so their neighbours' counts and shares take in part of that weight.", "The empty d shell of Ba is projected on for the shares, and not for the counts.", "The d shell of Ba is wide enough to take in part of the neighbours' states, so its weight in the filled states can be too high.", "These states are calculated without spin–orbit coupling, which would split Ba 5p and Bi 6p."], "caution": "The crystal's structure or ground state is in some doubt; see the notes after the results.", "structure": {"cell": {"a": 9.82, "b": 9.118, "c": 9.436, "beta": 100.56}, "sites": [["Ba", "4e", 0.0471, -0.0019, 0.2195], ["Ba", "4e", 0.2622, 0.6112, 0.0801], ["Ba", "4e", 0.3715, 0.2076, 0.9773], ["Bi", "4e", 0.4066, 0.5647, 0.7623], ["As", "4e", 0.0643, 0.2153, 0.5178]], "relaxed_in": "r²SCAN+rVV10", "starting_structure": "a calculated one from the Alexandria database"}, "values": {"filled_shells": {"Ba 5p": {"electrons_per_atom": 6.0, "centre_eV": -13.53, "lower_mark_eV": -13.9, "upper_mark_eV": -13.1}, "Bi 6s": {"electrons_per_atom": 1.8, "centre_eV": -9.53, "lower_mark_eV": -10.0, "upper_mark_eV": -9.4}, "Bi 6p": {"electrons_per_atom": 4.9, "centre_eV": -1.03, "lower_mark_eV": -1.8, "upper_mark_eV": -0.4}, "As 4s": {"electrons_per_atom": 1.8, "centre_eV": -8.84, "lower_mark_eV": -9.7, "upper_mark_eV": -8.7}, "As 4p": {"electrons_per_atom": 5.0, "centre_eV": -0.89, "lower_mark_eV": -1.7, "upper_mark_eV": -0.2}}, "shares_within_0.3_eV_of_the_valence_band_top_percent": {"As 4p": 58, "Ba 5d": 21, "Bi 6p": 15, "the rest": 5}, "shares_within_0.3_eV_of_the_conduction_band_bottom_percent": {"Ba 5d": 74, "Bi 6p": 6, "As 4p": 3, "Bi 6s": 2, "the rest": 16}, "shares_of_the_highest_filled_state_percent": {"As 4p": 69, "Ba 5d": 21, "Bi 6p": 4, "the rest": 5}, "shares_of_the_lowest_empty_state_percent": {"Ba 5d": 31, "Bi 6s": 11, "Bi 6p": 6, "As 4s": 3, "As 4p": 2, "the rest": 47}}, "ground_state": {"method": "r²SCAN+rVV10", "program": "our DFT code", "energy_above_hull_meV_per_atom": 36, "magnetic_order": "none"}, "notes_on_the_results": {"notes": ["The highest energy at which Ba 5p holds most of the states is −13.04 eV, and the next band begins 3.25 eV above that.", "The remaining notes are on the crystal's structure and ground state.", "The crystal lies 36 meV per atom above another structure of this formula, one from our own calculations in space group Pnma.", "Spin–orbit coupling narrows the gap in r²SCAN+rVV10 little, if at all. In our tests on such compounds of Pb, Bi or Po, that gap was typically 20 to 30% narrower than HSE06's, which may itself be too wide."]}, "run_times": {"this_property": ["Our DFT code, r²SCAN+rVV10 single point with density of states, 2 runs (20 atoms, 48 k-points, 6×6×6 k-mesh for the density of states): 96 s to 1.9 min each on 16 vCPUs (AMD EPYC).", "Of these, the runs added for the analysis of the shells (methods run: r²SCAN+rVV10) used 26 vCPU-minutes.", "Of these, the runs added for the analysis of the band edges (methods run: r²SCAN+rVV10) used 30 vCPU-minutes.", "A calculation may also rest on runs that weren't added for it."]}}